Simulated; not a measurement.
{"formula": "ScNiP", "space_group": "Pnma", "property": "electric field gradients and quadrupole couplings", "method": {"name": "r²SCAN", "program": "our DFT code", "known_error": "In our tests on 74 crystals, 83 quadrupole couplings of various elements lay typically 10% from the measured ones, and within 25% four times in five, though small ones can be far off."}, "notes": ["The gradients are for atoms at rest. Vzz is the tensor's principal value of largest size. A coupling is the size of eQVzz/h, for the isotope's tabulated quadrupole moment Q (Stone, IAEA, INDC(NDS)-0833, 2021).", "The gradient at Ni is less sure than the known error says. In our repeats of gradients over 0.3 × 10²¹ V/m² that passed our other checks, our DFT code's and VASP's sizes differed by over a quarter at 17 of 48 sites of Ni and 12 of 44 of Ir, against 4% of all others."], "caution": "Some of these results are doubtful; see the notes after them.", "values": {"sites": {"Sc": {"Vzz_1e21_V_per_m2": -1.15, "asymmetry": 0.72, "Vzz_axis": "towards a neighbouring Ni", "isotope": "45Sc", "quadrupole_coupling_size_MHz": 6.14, "highest_NQR_line_MHz": 1.24}, "Ni": {"Vzz_1e21_V_per_m2": 1.47, "asymmetry": 0.38, "isotope": "61Ni", "quadrupole_coupling_size_MHz": 5.75, "highest_NQR_line_MHz": 2.94}, "P": {"Vzz_1e21_V_per_m2": 3.91, "asymmetry": 0.36}}}, "structure": {"cell": {"a": 6.326, "b": 3.73, "c": 7.034}, "sites": [["Sc", "4c", 0.0198, 0.25, 0.1857], ["Ni", "4c", 0.1401, 0.25, 0.5608], ["P", "4c", 0.2668, 0.25, 0.8825]], "relaxed_in": "r²SCAN", "starting_structure": "a calculated one from the Materials Project"}, "ground_state": {"method": "r²SCAN", "program": "our DFT code", "energy_above_hull_meV_per_atom": 0, "magnetic_order": "none"}, "notes_on_the_results": {"notes": ["At Ni and P, a coarser mesh of k-points may change the gradient by up to a quarter, or by 0.04 × 10²¹ V/m² where it is small.", "The remaining notes are on the crystal's structure and ground state.", "The ground state's bands, in r²SCAN, touch or overlap only slightly, and that functional can close a real gap."]}, "run_times": {"this_property": ["Our DFT code, r²SCAN single point with electric field gradients (12 atoms, 1,176 k-points): 18 s on 16 vCPUs (AMD EPYC).", "Our DFT code, r²SCAN single point with electric field gradients (12 atoms, 540 k-points): 16 s on 4 vCPUs (AMD EPYC).", "Together these used 5.9 vCPU-minutes."]}}